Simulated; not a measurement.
{"formula": "Ag2VI3O11", "space_group": "Pbca", "property": "a calculation that gave no result", "of": "relaxed structure and ground state", "method": {"name": "HSEsol", "program": "The DFT code and perhaps 0.2.0", "in_general": "The crystal is relaxed with density functional theory in a plane-wave PAW code, using HSEsol, a hybrid of PBEsol with a quarter of exact exchange at short range, with spin. DFT starts from a learned potential's guess (PET-MAD or PET-OMat) where that lies near the starting structure, and from the starting structure too where the guess goes far. A few collinear magnetic orders are tried wherever a moment survives, and the relaxation keeps the starting symmetry unless such an order lowers it. All this is at 0 K, for perfectly ordered crystals, without zero-point energy, spin–orbit coupling, a Hubbard U or long-range dispersion forces. Here r²SCAN relaxes each crystal first and searches its magnetic orders. HSEsol then relaxes it again on a coarser k-mesh, and its energy is corrected to the usual mesh by the change that r²SCAN shows between the two. In HSE06, where we tested it, that leaves an error of about 2 meV per atom in an insulator, and up to 20 in a metal. Where both functionals give a crystal no moments and a gap of over 0.15 eV, and r²SCAN shows that the coarser mesh displaces its structure, that is corrected in the same way."}, "notes": ["Its times may leave out other runs that it had begun."], "structure": {"relaxed_in": null, "starting_structure": "a measured one from the Crystallography Open Database", "before_relaxation": {"space_group": "Pbca", "cell": {"a": 7.172, "b": 35.245, "c": 7.776}, "sites": [["Ag", "8c", 0.0529, 0.0834, 0.2249], ["Ag", "8c", 0.0536, 0.2385, 0.7829], ["V", "8c", 0.0485, 0.5805, 0.7778], ["I", "8c", 0.1777, 0.6847, 0.0531], ["I", "8c", 0.1871, 0.6484, 0.5332], ["I", "8c", 0.2482, 0.0076, 0.0165], ["O", "8c", 0.0179, 0.1196, 0.8801], ["O", "8c", 0.0458, 0.6867, 0.4612], ["O", "8c", 0.0545, 0.5301, 0.9022], ["O", "8c", 0.0561, 0.0369, 0.9447], ["O", "8c", 0.0747, 0.1869, 0.4173], ["O", "8c", 0.0835, 0.6055, 0.947], ["O", "8c", 0.1813, 0.6896, 0.8229], ["O", "8c", 0.202, 0.6213, 0.3351], ["O", "8c", 0.2211, 0.5312, 0.2225], ["O", "8c", 0.2207, 0.7336, 0.1053], ["O", "8c", 0.2348, 0.0738, 0.6925]]}}, "notes_on_the_results": {"notes": ["It was stopped before it finished."]}, "run_times": {"this_calculation": ["The learned potential PET-OMat, first guess at the structure, which DFT may not use (136 atoms): 37 s on 4 vCPUs (AMD EPYC).", "r²SCAN single point, 4 runs (136 atoms): from 61 s (9 k-points, light settings) to 9.2 min (12 k-points, spin-polarised) on 16 vCPUs, summing to 16 min.", "r²SCAN relaxation, 4 runs (136 atoms): from 4.5 min (9 k-points, 10 steps) to 7.0 min (18 k-points, 15 steps) on 16 vCPUs, summing to 21 min.", "HSEsol relaxation, unfinished (136 atoms, 4 k-points): 10 h on 32 vCPUs (Intel Xeon).", "Together these used 330 vCPU-hours."]}}